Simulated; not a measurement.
{"material": "amorphous Si₆₉Mg₃₁ oxide", "nominal_atomic_percent": {"Mg": 11.52, "O": 62.83, "Si": 25.65}, "how_its_cells_were_made": "The learned potential PET-MAD-S 1.6 cooled 6 melts of about 101 atoms (starting temperature 3600 to 4200 K) at 79 to 93 K/ps, with its pressure corrected to DFT's, to 45% of their starting temperature, and then to 300 K in a few ps. VASP, in r²SCAN+rVV10 without spin, then relaxed each glass's atoms and volume at 0 K. Springs kept the hot anions from pairing. So fast a quench leaves more disorder than a real glass has, and the composition may really crystallise or unmix.", "cell": "Number 2 of 6. One cell's values scatter about the glass's.", "atoms_in_the_cell": {"Mg": 11, "O": 63, "Si": 26}, "structure": {"method": "A learned potential's quench, last relaxed in r²SCAN+rVV10 by our DFT code.", "cubic_cell_side_angstrom": 10.767, "positions_angstrom": {"Mg": [[9.48, 2.88, 5.55], [4.92, 1.96, 10.36], [3.99, 7.22, 1.75], [5.0, 5.69, 5.91], [8.9, 4.05, 1.99], [1.57, 2.85, 6.13], [4.47, 2.63, 7.18], [7.52, 0.01, 9.73], [6.6, 8.39, 6.48], [1.26, 5.04, 0.58], [2.8, 2.09, 1.72]], "O": [[6.75, 6.72, 5.37], [10.69, 2.16, 7.04], [9.65, 7.25, 6.62], [0.01, 4.76, 2.21], [8.34, 1.27, 5.76], [0.72, 7.47, 4.62], [6.16, 3.0, 2.65], [4.82, 7.52, 6.66], [8.05, 3.6, 8.32], [0.82, 9.12, 10.72], [10.66, 10.43, 8.4], [4.32, 9.02, 1.72], [8.42, 10.6, 3.27], [9.16, 1.51, 9.2], [0.92, 5.7, 7.05], [9.32, 8.42, 9.59], [2.04, 5.32, 3.57], [7.47, 5.0, 3.39], [5.38, 5.52, 1.88], [5.61, 10.12, 10.43], [8.69, 3.61, 0.16], [0.33, 3.96, 5.0], [8.23, 4.68, 5.97], [10.41, 0.84, 4.58], [1.73, 4.44, 9.16], [1.24, 2.56, 3.11], [4.88, 4.7, 4.31], [3.69, 0.7, 0.65], [2.99, 4.17, 6.81], [2.52, 8.58, 6.42], [6.06, 1.36, 4.61], [4.39, 10.05, 5.11], [3.92, 1.45, 3.36], [5.58, 7.5, 9.98], [8.45, 10.33, 0.56], [3.94, 9.01, 8.66], [3.08, 6.51, 8.22], [1.13, 1.73, 9.22], [7.32, 10.0, 5.59], [7.85, 6.42, 10.65], [9.7, 9.3, 5.17], [9.36, 2.77, 3.35], [2.2, 10.29, 4.31], [1.78, 3.14, 0.46], [3.2, 7.67, 4.01], [9.12, 6.71, 4.21], [7.06, 6.04, 8.18], [5.58, 4.95, 10.13], [6.8, 1.88, 9.98], [5.77, 4.18, 6.95], [10.49, 6.78, 0.47], [3.1, 1.64, 5.87], [9.83, 5.95, 8.89], [6.7, 9.26, 8.33], [4.31, 3.28, 0.94], [1.58, 7.5, 2.07], [3.21, 5.76, 0.62], [5.88, 0.44, 2.01], [10.07, 8.89, 2.12], [0.74, 7.94, 8.38], [10.47, 0.72, 1.9], [3.6, 2.57, 9.06], [5.9, 1.19, 7.19]], "Si": [[0.8, 4.18, 3.49], [5.45, 8.98, 9.28], [6.51, 6.21, 9.71], [5.88, 4.54, 3.13], [10.54, 1.67, 3.2], [7.89, 5.82, 4.76], [8.93, 10.7, 4.83], [7.24, 4.59, 7.37], [3.54, 7.92, 7.52], [3.42, 0.61, 4.71], [4.52, 4.81, 0.62], [9.29, 6.87, 10.11], [5.59, 1.56, 3.12], [9.26, 10.35, 1.88], [2.14, 2.89, 9.68], [0.36, 8.16, 1.18], [0.03, 9.1, 9.27], [8.15, 2.74, 9.72], [2.27, 5.18, 7.8], [10.67, 6.71, 7.73], [1.8, 6.91, 3.6], [9.98, 7.75, 5.11], [10.58, 1.32, 8.4], [3.08, 9.04, 4.97], [6.75, 0.75, 5.95], [4.77, 10.38, 1.1]]}}, "density": {"method": "The volume that VASP's r²SCAN+rVV10 gave after the learned potential's quench.", "known_error": "It was 4% from the measured density (root mean square) in 45 oxide glasses and dense films.", "g_per_cm3": 2.67}, "thermal_conductivity": {"method": "Calculated by the harmonic theory of Allen and Feldman, in r²SCAN+rVV10 without spin, by our plane-wave PAW DFT code. That relaxed the cell's atoms again at its volume, to 0.003 eV/Å, and found its force constants by perturbation theory, at 500 eV and Γ. They were interpolated to 4×4×4 wavevectors, with the long-ranged forces of the Born charges. A mode's diffusivity sums its couplings to the others by the heat flux, and we gave that sum's delta function a Gaussian's standard deviation of 1.5 meV, which is four spacings of the lower half of the modes. The modes have Bose–Einstein statistics, and the structure is frozen at every temperature. Anharmonicity, the long free paths of sound waves, any electrons' heat and a film's interfaces are left out.", "known_error": "It usually reads low, and it failed its check on films. For about 55 bulk oxide glasses at room temperature, it gave a median 0.8 of the measured value, and 0.65 to 1.1 for eight in ten. About a quarter of those were measured as diffusivities, which we multiplied by our own heat capacities. For 19 oxide and nitride films the median was 0.8 too, but that range was 0.5 to 1.6, and it predicted the changes between one laboratory's films no better than assuming none. In–Zn and In–Ga–Zn oxides read 0.45 to 0.75, and no oxide of Hf or Zr could be checked. Other temperatures are nearly unchecked, and the cold values can be much lower still, as Si₃N₄'s was at 100 K.", "at_300_k_w_per_m_k": 0.993, "along_x_y_and_z_at_300_k_w_per_m_k": [0.836, 1.19, 0.958], "by_temperature_w_per_m_k": {"100 K": 0.481, "150 K": 0.683, "200 K": 0.823, "250 K": 0.921, "300 K": 0.993, "400 K": 1.09, "500 K": 1.15, "600 K": 1.19}}, "dielectric_response": {"method": "Perturbation theory in r²SCAN+rVV10 by our DFT code, on a shifted 2×2×2 mesh, with the ions' part from the harmonic modes at Γ. One soft mode can dominate that part in a cell.", "known_error": "These weren't themselves checked against measurements. In 356 oxide cells both constants were a median 2% above those of a method in VASP, whose static constant erred by about 25% against measured oxides. That one was 1.6 to 1.8 times too high for five of nine films with much La or Zr, and only 0.4 to 0.6 of the four highest measured constants, those of Nb₂O₅, SrTa₂O₆, LaLuO₃ and a bismuth borate.", "electronic_dielectric_constant": 2.47, "static_dielectric_constant": 6.14, "mean_born_charges_e": {"Mg": 2.08, "O": -1.65, "Si": 3.12}}, "run_times": ["r²SCAN+rVV10 relaxation, perturbation theory with a field and Allen–Feldman sums in our DFT code (100 atoms): 437 s on 16 vCPUs (AMD EPYC)."]}